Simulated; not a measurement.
{"formula": "Zr6MnSb2", "space_group": "P-62m", "property": "relaxed structure and formation energy", "method": {"name": "r²SCAN", "program": "dft", "known_error": "On magnetic metals in our tests, it missed measured formation enthalpies by 0.08 eV per atom and volumes by 2% on average. Its competing phases and elements may have used one too. Put on one zero, their energies agreed within 0.13 meV per atom in nine of ten, but about one magnetic run in fifty ended in another state."}, "notes": ["A learned potential took the relaxation's first steps, and DFT finished it. No distortion of lower symmetry was looked for, except any that an order of spins or orbitals brings, so the crystal may be unstable against one.", "The values with spin–orbit coupling rest on a further run, with no atom moved and the spins started along c. All the others leave it out.", "The hull is built from a list of measured and predicted phases of these elements, in the same method. Most of those were relaxed by a learned potential and then loosely by DFT, which in a few left the potential's cell as it was.", "In our tests the cohesive energies of 22 transition metals missed by 0.4 eV per atom on average, and a compound carries its elements' errors in proportion.", "The states at the Fermi level are averaged over about 0.1 eV.", "A label such as Zr1 counts that element's sites, in the structure's order.", "The formation energy is relative to ω-Zr (lower in r²SCAN than its usual form), antiferromagnetic δ-Mn (lower in r²SCAN than its usual form) and rhombohedral Sb.", "Our list of phases has no other structure of this formula, so none was compared.", "r²SCAN can give a metal moments that are too large, or that the real one lacks, and can choose the wrong order."], "structure": {"cell": {"a": 7.754, "c": 3.773}, "sites": [["Zr", "3f", 0.4022, 0, 0], ["Zr", "3g", 0.7575, 0, 0.5], ["Mn", "1a", 0, 0, 0], ["Sb", "2d", "1/3", "2/3", 0.5]], "relaxed_in": "r²SCAN", "before_relaxation": {"source": "a calculated one from the Open Quantum Materials Database", "space_group": "P-62m", "cell": {"a": 7.815, "c": 3.662}, "sites": [["Zr", "3f", 0.4013, 0, 0], ["Zr", "3g", 0.7592, 0, 0.5], ["Mn", "1a", 0, 0, 0], ["Sb", "2d", "1/3", "2/3", 0.5]]}}, "values": {"formation_energy_eV_per_atom": -0.548, "energy_above_hull_meV_per_atom": 0, "cohesive_energy_eV_per_atom": 5.27, "band_gap_eV": 0.0, "states_at_fermi_level_per_eV_per_atom": 0.56, "unenhanced_sommerfeld_coefficient_mJ_per_K2_per_mol_of_atoms": 1.33, "density_g_per_cm3": 7.15, "volume_Å3_per_atom": 21.83, "magnetic_order": "antiferromagnetic", "kind_of_order_is_decided_in_this_method": true, "net_moment_μB_per_formula_unit": 0.0, "formation_energy_with_spin_orbit_eV_per_atom": -0.548, "band_gap_with_spin_orbit_eV": 0.0, "states_at_fermi_level_with_spin_orbit_per_eV_per_atom": 0.57, "dimensions_of_bonding": 3, "is_polar": false, "nearest_neighbours_Å": {"Zr–Mn": 2.66, "Zr–Sb": 3.0}, "neighbours": {"Zr1": "4 Sb at 3.02 Å, 1 Mn at 3.12 Å and 8 Zr (4 at 3.31, 2 at 3.34 and 2 at 3.77 Å)", "Zr2": "2 Mn at 2.66 Å (90° apart), 2 Sb at 3.00 Å and 10 Zr (8 at 3.26 to 3.34 and 2 at 3.77 Å)", "Mn": "9 Zr (6 at 2.66 and 3 at 3.12 Å)", "Sb": "9 Zr (3 at 3.00 and 6 at 3.02 Å)"}, "shortest_distances_of_other_pairs_Å": {"Mn–Mn": 3.77, "Sb–Sb": 3.77}, "lowest_mixture_of_other_formulas": [{"formula": "Zr3Sb", "space_group": "I-4", "share_of_atoms": 0.593, "formation_energy_eV_per_atom": -0.577, "structure_is_from": "the Materials Project"}, {"formula": "Zr5MnSb2", "space_group": "I4/mcm", "share_of_atoms": 0.296, "formation_energy_eV_per_atom": -0.597, "structure_is_by_analogy": true}, {"formula": "ZrMn2", "space_group": "P6_3/mmc", "share_of_atoms": 0.111, "formation_energy_eV_per_atom": -0.171, "structure_is_from": "the Materials Project"}], "energy_above_that_mixture_meV_per_atom": -10}, "notes_on_the_results": {"notes": ["The relaxed crystal is itself among the listed phases, one built by analogy with a form of Zr₆FeSb₂."]}, "run_times": {"relaxation_and_ground_state": ["The learned potential PET-OMat, first guess at the structure, which DFT may not use (9 atoms): 10 s on 4 vCPUs (AMD EPYC).", "r²SCAN single point, 9 runs (9 atoms): from 22 s (63 k-points, spin-polarised) to 98 s (637 k-points, spin-polarised) on 4 vCPUs (AMD EPYC), summing to 6.1 min.", "r²SCAN single point, 7 runs (spin-polarised): from 21 s (18 atoms, 150 k-points, light settings) to 2.4 min (36 atoms, 132 k-points, light settings) on 16 vCPUs (AMD EPYC), summing to 7.5 min.", "r²SCAN relaxation, 2 runs (spin-polarised): 25 s (9 atoms, 250 k-points, 6 steps) and 71 s (18 atoms, 120 k-points, 5 steps) on 16 vCPUs (AMD EPYC).", "r²SCAN single point with band energies (18 atoms, 312 k-points, bands at 128 k-points, spin-polarised): 2.0 min on 16 vCPUs (AMD EPYC).", "r²SCAN single point with density of states (18 atoms, 64 k-points, 512-point k-mesh for the density of states, spin-polarised): 60 s on 16 vCPUs (AMD EPYC).", "r²SCAN+SOC single point with density of states (18 atoms, 64 k-points, 512-point k-mesh for the density of states): 8.2 min on 16 vCPUs (AMD EPYC).", "Together these used 5.8 vCPU-hours."]}}